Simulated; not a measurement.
{"fragment": "SiH2Cl2", "formula": "SiH2Cl2", "covered_by": "Si*, 14 in the cell, or 14.4 a nm²", "face": "CsCl-type RuSi(110)", "about": "Part of a network of reactions for the thermal atomic layer deposition of RuSi on itself. The slab was cut from the crystal at rev-vdW-DF2's lattice (a = 2.931 Å), and is 6.3 Å thick, with its lowest 50% of atoms held and Ru and Si outermost. In rev-vdW-DF2 it had the lowest surface energy of 8 endings of 5 low-index faces that aren't polar, each in its smallest cell, at chemical potentials midway between those of the film's equilibria with its two neighbouring solids. In rev-vdW-DF2's tests of this slab with Cl, CO and an adatom, a finer k-mesh than the energies' moved an energy of adsorption by up to 0.03 eV (1.5%), a wider cell (where the site was the same) by 0.02 eV (1.1%), and more held layers by 0.04 eV (2.2%), where the percentages are of those energies' mean size. The film is taken to be this form of the crystal, though it may grow in another, or be amorphous.", "method": "Plane-wave PAW DFT in our DFT code. rev-vdW-DF2 made the structures and vibrations, from starts that learned potentials proposed, and r²SCAN+rVV10, optB88-vdW and RPBE are single points on those structures. optB88-vdW is close kin to rev-vdW-DF2, so their agreement shows little. RPBE has no dispersion, so it binds large fragments too weakly, to the slab and to each other. A star marks what is adsorbed. Energies are electronic, with no zero-point energy unless they say so. PET-MAD ran with D3 dispersion. The slab is Ru32Si32, with its lowest 32 atoms held, in a cell of 0.97 nm² by 27.5 Å, with a dipole correction. Its k-mesh is 2×2 shifted for structures and 3×3 for energies, which are extrapolated from a Gaussian smearing of 0.2 eV. Each energy had a search for lower electronic states. rev-vdW-DF2's also tested for a magnet, and the other methods have spin only where it found one. In a bond or a structure the slab's atoms are marked (s) and the layer's (l), and z is from the slab's highest atom under the layer alone. Atoms count as bonded within 1.22 times the sum of their covalent radii plus 0.1 Å, and hollows of different stacking aren't told apart. Wavenumbers are with the slab held still, so by the reduced mass the stretch of a bond to one of its atoms is too low, by up to about half where that atom is much the lighter. The layer is held still too, so the stretch of a heavy atom's bond to one of its light atoms can be several times too low. The layer serves as the surface. Its atoms stay near their places in the lowest arrangement found in which all touch the slab, and none of the slab's moves by over about 1.8 Å. Each energy is taken against that layer alone. Whatever the equation names is added to the whole layer. Whether such a layer would form, or last at a process's temperature, isn't tested here.", "the_layer_alone_in_rev-vdW-DF2": {"copies_by_their_bonds": {"Si to 1 Ru and 1 Si": 10, "Si to 2 Ru and 1 Si": 4}, "contacts_of_bonding_length_between_copies": {"Si–Si": 22}}, "known_errors": ["Against 9 binding energies of H, O and small molecules on Ru, Rh and Ir, derived from measurements, the mean absolute error was 0.33 eV (29% of the mean size) in rev-vdW-DF2, 0.49 (43%) in r²SCAN+rVV10, 0.33 (29%) in optB88-vdW and 0.29 (25%) in RPBE. In rev-vdW-DF2, all of them were too strong. RPBE's error is mostly that of NH₃ and two alkanes, which it binds too weakly or not at all. In rev-vdW-DF2, 7 differences between them of over 0.2 eV (0.61 on average) were 25% off, and 100% had the right sign. So rev-vdW-DF2 missed our pass mark (0.2 eV and 25%, with differences under 50% off and 85% right in sign). Trends between faces are barely tested. No measured case had a halogen, a precursor or a large ligand, or was on Mo or a compound.", "That check is of clean faces. Among spectators only two values were checked, water's binding among O on Ru and CO's barrier to burning among O on Rh (with 0.44 of a layer, against the measured 0.5), and the mean absolute error was 0.18 eV (20% of the mean size) in rev-vdW-DF2, 0.33 (37%) in r²SCAN+rVV10, 0.18 (21%) in optB88-vdW and 0.27 (30%) in RPBE. These are too few for a pass.", "A lower arrangement may exist. A fragment that is no step's reactant has seldom had such a start.", "Of 161 random states and tops on covered faces, a search twice as long from another seed found one lower by over 0.1 eV for 29 (18%), by 1.12 eV at most, and only a higher one for 25. It found one for 1 of the 2 that had none.", "In 14 random cases with no spin in the narrower cells, VASP's r²SCAN+rVV10 gave the saddles' heights over their two ends within 0.008 eV of this program's on average (1.0% of their mean size), and 0.04 eV at worst."], "search": "The learned potential PET-MAD relaxed 112 starts, and then 64 changes to the lowest. The starts brought the free molecule down onto the layer, so a lower form may lie behind a barrier. Another learned potential relaxed the lowest again, with more starts. DFT relaxed 5 of the proposed structures.", "reaction": "SiH2Cl2(g) → SiH2Cl2*", "its_energy_eV": {"covered": {"rev-vdW-DF2": -0.38, "r²SCAN+rVV10": -0.38, "optB88-vdW": -0.47, "RPBE": 0.19, "range": "0.66 eV, 186% of their mean size (0.09 eV without RPBE)", "signs": "differ, but only by RPBE's"}, "clean": {"rev-vdW-DF2": -1.69, "r²SCAN+rVV10": -1.89, "optB88-vdW": -1.51, "RPBE": -0.79}}, "rise_from_the_clean_face_eV": {"rev-vdW-DF2": 1.31, "r²SCAN+rVV10": 1.51, "optB88-vdW": 1.04, "RPBE": 0.97, "range": "0.54 eV, 45% of their mean size (0.47 eV without RPBE)", "signs": "agree"}, "in_rev-vdW-DF2": {"bonded": "no bond to the slab", "bonded_on_the_clean_face": "Si to 2 Ru; H to 1 Ru (×2)", "bonds_to_the_slab_Å": "none, and the nearest contact is 3.27 Å", "own_bonds_Å": {"Cl1–Si2": 2.06, "Si2–H3": 1.48, "Si2–H4": 1.48, "Si2–Cl5": 2.06}, "bader_charge_e": -0.04, "bader_charges_e": {"Cl1": -0.76, "Si2": 2.74, "H3": -0.63, "H4": -0.64, "Cl5": -0.76}, "work_function_eV": {"the_layer_alone": 4.31, "with_it": 4.19}, "wavenumbers_cm-1": "15 17 24 43 47 86 175 494 547 568 679 831 911 2184 2211", "structure_Å": "Cl1 0.00 0.00 5.57; Si2 1.89 -0.74 5.93; H3 1.94 -1.19 7.34; H4 2.17 -1.83 4.95; Cl5 3.29 0.74 5.68"}, "notes": ["SiH2Cl2* is bound differently on the clean face (Si to 2 Ru; H to 1 Ru (×2)), so the two faces' values are of unlike states."], "doubts": ["Some of these results are doubtful; see the notes after them."], "notes_on_the_results": {"doubts": ["In rev-vdW-DF2 1 of 2 starts of SiH2Cl2* on the clean face didn't stay as they were. The lowest of those became SiHCl2* + H*, 0.47 eV above the given state, which may be short-lived.", "On PET-MAD 55 of 112 starts of SiH2Cl2* on the clean face broke up, so it may split as it lands. Its state is only the lowest that stayed whole."]}, "run_times": ["a search for a fragment's layers with the learned potential PET-MAD (84 atoms): 1,604 s on 16 vCPUs (AMD EPYC).", "anneals by molecular dynamics, and relaxations with a learned potential, and not DFT (78 atoms): 102 s on one shared H100.", "relaxations with a learned potential, and not DFT, 2 runs (78 to 83 atoms): 2 to 12 s each on one shared H100.", "rev-vdW-DF2 relaxation of a slab in our DFT code, 9 runs (78 to 83 atoms): 53 to 363 s each on 16 vCPUs (AMD EPYC, Intel Xeon).", "rev-vdW-DF2 single point on a slab in our DFT code, with a search for lower electronic states, 4 runs (78 to 83 atoms): 35 to 256 s each on 16 vCPUs (AMD EPYC, Intel Xeon).", "a search for a fragment's poses with the learned potential PET-MAD (83 atoms): 767 s on 16 vCPUs (Intel Xeon).", "r²SCAN+rVV10 single point on a slab in our DFT code, with a search for lower electronic states, 2 runs (78 to 83 atoms): 134 to 181 s each on 16 vCPUs (Intel Xeon).", "optB88-vdW single point on a slab in our DFT code, with a search for lower electronic states, 2 runs (78 to 83 atoms): 30 to 81 s each on 16 vCPUs (AMD EPYC, Intel Xeon).", "RPBE single point on a slab in our DFT code, with a search for lower electronic states, 2 runs (78 to 83 atoms): 29 to 35 s each on 16 vCPUs (AMD EPYC).", "rev-vdW-DF2 force constants of an adsorbate by finite differences in our DFT code (83 atoms): 598 s on 16 vCPUs (Intel Xeon)."]}